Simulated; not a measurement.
{"material": "amorphous SiO₂/largely crystalline HfO₂ with an oxide layer of 75% Ba and 25% Mg", "family": "dipole layers between amorphous silica and largely crystalline hafnia", "design": {"dopant": "Ba", "codopant": "Mg", "share": 25}, "added_cations_1e14_per_cm2": {"Ba": 5.44, "Mg": 1.81}, "method": "Learned potentials made this structure. NEP89 quenched the two films, and PET-MAD relaxed them, and then, with every mass set to 25 u, melted the middle of the stack at 5000 K, held it at 3200 K for 4.5 ps, cooled it to 1400 K in 9 ps and then to 100 K, and relaxed it. r²SCAN at 500 eV (PAW, Γ point, dipole correction) then relaxed it for up to 12 steps, towards 0.12 eV/Å. Atoms tagged 0 stayed where the potentials put them, and those tagged 2 moved as one body. The undoped stacks' and crystalline oxides' values were calculated beforehand in the DFT code, with the same PAW files. A threshold shift is the vacuum step of a blank, which is the same stack with a layer of HfO₂, less this stack's.", "check_against_measurements": "This method missed its check: for six elements, differences between mean shifts were 0.32 V off, where 0.25 was allowed and predicting no change gives 0.44. That supports a large change's direction, and not its size. The other quantities are unchecked. No measured shift was compared for Ba.", "limits": "There is no silicon channel, gate metal or fixed charge, and the layer was put at the interface by hand. The potentials have no explicit long-range electrostatics. PET-MAD's energies favour large dipoles more than r²SCAN's do, so it probably exaggerates differences between layers. The slab's free faces can set its gap. The melt's height is fixed by an assumed volume for each oxide, which the added thickness mostly repeats.", "note": "This is one small glass. Its step scatters from glass to glass by 0.6 to 1.2 V, depending on the layer, so only the mean of many is a prediction. A state's shares are as the DFT code divides it among the atoms, and another division would give other shares.", "zero_of_the_shifts": "The blank only adds HfO₂ to HfO₂, which should shift nothing, yet its vacuum step lies 0.26 ± 0.05 V from that of the stack with no layer, for an unknown cause. So the zero of these shifts is unsure by about that much, and those from the blank were mostly more negative than the measured ones.", "threshold_shift_of_all_cells_V": {"mean": -1.314, "standard_error": 0.082, "cells": 126, "mean_from_the_stack_with_no_layer": -1.048}, "r2SCAN": {"vacuum_step_hafnia_less_silica_eV": 0.563, "slab_gap_eV": 3.541, "highest_filled_state_shares": {"O": 0.95, "Si": 0.0, "Hf": 0.04, "Ba": 0.0, "Mg": 0.0}, "lowest_empty_state_shares": {"O": 0.69, "Si": 0.19, "Hf": 0.02, "Ba": 0.09, "Mg": 0.01}, "threshold_shift_V": -1.928, "largest_force_left_eV_per_angstrom": 0.109, "dopants": {"Ba": {"effective_coordination_number": 5.53, "oxygen_bond_angstrom": 2.68, "share_of_its_oxygens_on_Si": 0.64, "share_of_its_oxygens_on_Hf": 0.5}, "Mg": {"effective_coordination_number": 3.89, "oxygen_bond_angstrom": 1.977, "share_of_its_oxygens_on_Si": 0.75, "share_of_its_oxygens_on_Hf": 0.5}}, "Si_O_Si_bridges": 40, "oxygens_on_one_Si": 17, "O_O_bonds": 0}, "structure_from_the_learned_potentials": {"cell_angstrom": [10.5, 10.5, 29.0], "elements": "O O O O O Si Si O Si Si Si Si O O O O O O Si O O O Si O Si Si O Si Si O O O O O O Si O O O O Si O O O O Si Si Si O O O Si Si Si O O O O O O O Si O O O Si O O Si Si O O Hf O O O Hf Hf O O O O Hf O O Hf O O Hf O Hf O O O Hf O O O O O Hf Hf O O O O O O O Hf O O O O O O O Hf Hf Hf Hf O O O O O Hf O O Hf Hf O O Hf Hf O O Hf Hf O Hf Hf O O O Ba Ba O Ba Mg Ba O O O O O Ba O Mg Ba", "tags": "0001110111010010110000111011001110100011000101001010110000100111100011111221121121211121112222111222211222222112111211222111222222121121121112211111111111111111", "positions_angstrom": [[0.65, 7.372, 8.528], [7.923, 1.244, 8.756], [8.606, 9.774, 5.743], [2.222, 6.586, 17.903], [4.096, 4.82, 14.109], [9.989, 7.823, 12.14], [7.054, 9.508, 6.186], [8.82, 7.505, 13.202], [8.419, 2.712, 9.104], [1.523, 5.727, 12.213], [3.577, 5.791, 7.118], [3.78, 6.663, 17.101], [9.646, 9.429, 8.051], [1.666, 3.479, 5.191], [9.475, 8.177, 10.571], [0.365, 2.667, 7.289], [3.887, 4.278, 10.808], [2.292, 6.34, 10.927], [6.63, 6.561, 6.921], [2.725, 1.775, 6.813], [2.504, 6.864, 6.519], [7.392, 6.573, 8.366], [5.518, 7.126, 11.621], [2.008, 2.798, 10.025], [6.458, 0.107, 14.203], [6.426, 0.661, 8.494], [5.62, 0.369, 9.904], [2.74, 3.182, 11.428], [10.016, 9.482, 6.483], [9.395, 3.806, 5.419], [9.971, 2.495, 9.568], [0.016, 6.238, 11.984], [6.662, 6.058, 11.996], [0.58, 0.2, 6.3], [6.031, 8.635, 11.311], [1.262, 1.297, 7.303], [8.175, 3.65, 7.732], [7.003, 2.709, 5.492], [7.583, 3.393, 10.255], [4.705, 6.706, 10.216], [0.353, 3.848, 6.143], [1.536, 0.612, 8.731], [5.041, 6.431, 7.21], [3.696, 9.818, 11.33], [3.737, 4.37, 6.372], [3.678, 6.406, 14.058], [5.783, 1.675, 5.802], [3.136, 2.977, 5.807], [1.642, 4.131, 12.236], [4.432, 2.27, 5.074], [2.048, 10.442, 15.869], [7.929, 3.869, 6.145], [3.473, 5.646, 10.075], [0.829, 1.683, 10.007], [6.676, 9.743, 7.759], [6.801, 7.912, 6.016], [5.627, 1.62, 7.436], [6.175, 0.134, 5.36], [4.458, 7.161, 12.868], [0.434, 5.36, 6.759], [0.163, 8.031, 6.066], [10.469, 8.662, 9.323], [0.675, 0.959, 11.376], [8.84, 5.224, 15.484], [3.647, 7.186, 15.47], [0.928, 6.899, 6.972], [2.892, 5.455, 8.55], [7.207, 5.324, 6.034], [5.265, 10.086, 11.375], [3.749, 3.927, 15.466], [4.929, 2.908, 15.73], [10.049, 3.163, 16.769], [7.119, 5.601, 16.978], [1.492, 0.227, 21.913], [10.236, 8.333, 23.923], [6.683, 1.528, 20.305], [1.224, 1.676, 16.062], [3.239, 1.644, 22.396], [7.971, 1.252, 17.947], [9.924, 1.731, 20.016], [6.741, 0.274, 23.868], [3.538, 2.148, 12.266], [10.237, 6.892, 22.399], [8.227, 7.159, 17.482], [2.778, 4.04, 19.615], [8.582, 7.029, 19.435], [4.988, 8.007, 22.109], [5.288, 6.272, 17.859], [1.529, 2.535, 19.689], [8.179, 4.919, 18.746], [4.989, 9.48, 23.498], [8.5, 5.479, 21.913], [3.238, 0.275, 23.869], [8.485, 8.005, 22.111], [7.778, 5.895, 13.832], [3.169, 1.503, 20.314], [7.227, 1.527, 14.748], [6.735, 8.333, 23.926], [4.988, 2.758, 22.106], [6.74, 5.523, 23.868], [4.989, 4.23, 23.496], [1.766, 5.671, 19.712], [6.389, 9.567, 19.409], [10.241, 5.524, 23.873], [3.239, 5.525, 23.871], [3.239, 8.335, 23.924], [8.5, 0.227, 21.913], [1.491, 5.477, 21.914], [10.241, 0.273, 23.871], [9.067, 3.15, 18.511], [6.39, 6.091, 15.155], [8.489, 2.756, 22.111], [3.3, 6.892, 20.281], [1.415, 1.521, 18.035], [8.121, 3.949, 13.432], [1.488, 8.005, 22.112], [4.759, 0.894, 17.808], [8.124, 0.154, 19.68], [3.237, 6.895, 22.398], [6.736, 6.894, 22.399], [1.489, 9.48, 23.498], [3.526, 5.01, 16.626], [6.757, 7.042, 20.243], [2.07, 6.333, 13.624], [4.993, 0.231, 21.913], [10.241, 3.083, 23.92], [8.489, 9.479, 23.498], [6.737, 3.084, 23.922], [1.492, 2.756, 22.109], [1.491, 4.229, 23.498], [6.153, 1.661, 16.642], [3.241, 3.083, 23.923], [9.179, 9.012, 19.332], [5.005, 7.875, 19.485], [6.738, 1.646, 22.397], [10.476, 6.773, 20.168], [2.294, 3.199, 15.348], [8.492, 4.229, 23.498], [4.908, 0.564, 19.801], [0.289, 4.137, 19.119], [8.686, 3.021, 15.133], [10.24, 1.642, 22.396], [4.99, 5.48, 21.912], [7.361, 3.424, 16.735], [0.522, 8.826, 12.799], [0.79, 5.393, 16.166], [5.939, 3.129, 12.199], [1.28, 9.12, 10.079], [8.762, 5.606, 9.939], [1.768, 9.964, 11.796], [1.402, 9.271, 19.546], [10.081, 1.544, 14.874], [7.415, 9.39, 14.267], [3.848, 9.42, 19.945], [5.336, 0.109, 15.389], [5.877, 0.403, 12.659], [3.431, 9.085, 8.87], [4.052, 8.281, 17.633], [3.842, 9.902, 16.499], [9.663, 9.441, 15.041]]}, "structure_after_r2SCAN": {"cell_angstrom": [10.5, 10.5, 29.0], "elements": "O O O O O Si Si O Si Si Si Si O O O O O O Si O O O Si O Si Si O Si Si O O O O O O Si O O O O Si O O O O Si Si Si O O O Si Si Si O O O O O O O Si O O O Si O O Si Si O O Hf O O O Hf Hf O O O O Hf O O Hf O O Hf O Hf O O O Hf O O O O O Hf Hf O O O O O O O Hf O O O O O O O Hf Hf Hf Hf O O O O O Hf O O Hf Hf O O Hf Hf O O Hf Hf O Hf Hf O O O Ba Ba O Ba Mg Ba O O O O O Ba O Mg Ba", "tags": "0001110111010010110000111011001110100011000101001010110000100111100011111221121121211121112222111222211222222112111211222111222222121121121112211111111111111111", "positions_angstrom": [[0.65, 7.372, 8.528], [7.923, 1.244, 8.756], [8.606, 9.774, 5.743], [2.22, 7.032, 17.641], [4.114, 5.098, 13.936], [9.989, 7.985, 12.11], [7.054, 9.508, 6.186], [8.749, 7.792, 13.094], [8.395, 2.722, 9.113], [1.487, 5.855, 12.169], [3.577, 5.791, 7.118], [3.787, 7.081, 16.897], [9.646, 9.429, 8.051], [1.666, 3.479, 5.191], [9.486, 8.276, 10.536], [0.365, 2.667, 7.289], [3.856, 4.366, 10.82], [2.252, 6.426, 10.863], [6.63, 6.561, 6.921], [2.725, 1.775, 6.813], [2.504, 6.864, 6.519], [7.392, 6.573, 8.366], [5.512, 7.271, 11.483], [1.993, 2.833, 10.028], [6.536, 0.386, 14.141], [6.426, 0.661, 8.494], [5.582, 0.468, 9.865], [2.701, 3.275, 11.435], [10.016, 9.482, 6.483], [9.395, 3.806, 5.419], [9.955, 2.531, 9.567], [-0.027, 6.374, 12.005], [6.642, 6.201, 11.858], [0.58, 0.2, 6.3], [6.044, 8.767, 11.165], [1.262, 1.297, 7.303], [8.175, 3.65, 7.732], [7.003, 2.709, 5.492], [7.533, 3.401, 10.244], [4.673, 6.797, 10.116], [0.353, 3.848, 6.143], [1.536, 0.612, 8.731], [5.041, 6.431, 7.21], [3.713, 9.932, 11.304], [3.737, 4.37, 6.372], [3.685, 6.674, 13.912], [5.783, 1.675, 5.802], [3.136, 2.977, 5.807], [1.579, 4.254, 12.182], [4.432, 2.27, 5.074], [1.978, 10.78, 15.741], [7.929, 3.869, 6.145], [3.452, 5.717, 10.06], [0.814, 1.716, 10.003], [6.676, 9.743, 7.759], [6.801, 7.912, 6.016], [5.627, 1.62, 7.436], [6.175, 0.134, 5.36], [4.431, 7.397, 12.689], [0.434, 5.36, 6.759], [0.163, 8.031, 6.066], [10.504, 8.687, 9.309], [0.649, 0.975, 11.355], [8.84, 5.591, 15.331], [3.674, 7.545, 15.259], [0.928, 6.899, 6.972], [2.892, 5.455, 8.55], [7.207, 5.324, 6.034], [5.277, 10.208, 11.342], [3.77, 4.265, 15.332], [4.981, 3.273, 15.52], [10.055, 3.53, 16.575], [7.092, 6.031, 16.808], [1.448, 0.832, 21.664], [10.193, 8.937, 23.674], [6.655, 2.113, 20.033], [1.193, 2.038, 15.914], [3.196, 2.249, 22.147], [7.984, 1.677, 17.709], [9.899, 2.32, 19.804], [6.697, 0.879, 23.619], [3.479, 2.258, 12.31], [10.194, 7.497, 22.15], [8.215, 7.615, 17.228], [2.738, 4.598, 19.4], [8.544, 7.543, 19.198], [4.944, 8.612, 21.86], [5.284, 6.716, 17.662], [1.503, 3.088, 19.468], [8.149, 5.417, 18.553], [4.945, 10.085, 23.249], [8.456, 6.083, 21.664], [3.195, 0.88, 23.62], [8.442, 8.609, 21.862], [7.773, 6.16, 13.711], [3.145, 2.086, 20.074], [7.207, 1.887, 14.565], [6.691, 8.938, 23.677], [4.944, 3.363, 21.857], [6.696, 6.128, 23.619], [4.945, 4.835, 23.248], [1.718, 6.224, 19.489], [6.341, 10.122, 19.207], [10.198, 6.128, 23.624], [3.195, 6.13, 23.622], [3.196, 8.939, 23.675], [8.456, 0.832, 21.664], [1.447, 6.082, 21.665], [10.197, 0.877, 23.622], [9.036, 3.644, 18.314], [6.345, 6.401, 14.967], [8.445, 3.36, 21.862], [3.233, 7.47, 20.032], [1.403, 1.951, 17.877], [8.166, 4.229, 13.27], [1.444, 8.61, 21.864], [4.687, 1.401, 17.582], [8.061, 0.65, 19.476], [3.193, 7.5, 22.149], [6.692, 7.499, 22.15], [1.445, 10.085, 23.25], [3.552, 5.392, 16.45], [6.726, 7.612, 19.996], [2.07, 6.526, 13.526], [4.95, 0.836, 21.664], [10.197, 3.688, 23.671], [8.445, 10.084, 23.249], [6.693, 3.689, 23.673], [1.448, 3.36, 21.86], [1.447, 4.834, 23.249], [6.184, 2.038, 16.494], [3.197, 3.688, 23.674], [9.125, 9.532, 19.055], [4.95, 8.408, 19.266], [6.694, 2.25, 22.148], [10.438, 7.336, 19.913], [2.316, 3.533, 15.225], [8.448, 4.834, 23.249], [4.864, 1.128, 19.578], [0.267, 4.688, 18.812], [8.698, 3.326, 14.98], [10.196, 2.247, 22.148], [4.946, 6.085, 21.663], [7.37, 3.834, 16.576], [0.568, 8.919, 12.788], [0.803, 5.733, 16.022], [5.901, 3.285, 12.28], [1.326, 9.132, 10.062], [8.701, 5.631, 10.035], [1.808, 10.036, 11.788], [1.353, 9.854, 19.336], [10.042, 1.809, 14.758], [7.568, 9.742, 14.275], [3.803, 9.982, 19.665], [5.396, 0.417, 15.297], [5.917, 0.54, 12.587], [3.481, 9.137, 8.869], [4.041, 8.715, 17.409], [3.818, 10.362, 16.356], [9.797, 9.623, 15.07]]}, "run_times": ["melt and quench of 2 cells with the learned potential PET-MAD, 64 runs (160 atoms): 1,938 to 5,224 s each on 4 vCPUs (AMD EPYC, Intel Xeon).", "r²SCAN relaxation, 127 runs (160 atoms): 118 to 1,087 s each on 16 vCPUs (AMD EPYC, Intel Xeon).", "HSE06 single point, 4 runs (160 atoms): 480 to 941 s each on 16 vCPUs (AMD EPYC, Intel Xeon)."]}